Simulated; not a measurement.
{"formula": "Ba2HoNbO6", "space_group": "Fm-3m", "property": "Seebeck coefficient against doping and temperature", "of": {"carriers": "holes"}, "method": {"name": "Boltzmann equation at a constant relaxation time, on HSE06's bands without spin–orbit coupling, as our own script fitted them to its levels and r²SCAN's", "program": "Our DFT code and BoltzTraP2 26.3.1", "known_error": "In our only tests with gaps over 1 eV in r²SCAN, on three oxides and TiCoSb, whose gaps reach 2.2 eV, it fell short of all 14 measured coefficients, typically by a third. Those tests were with spin–orbit coupling."}, "notes": ["BoltzTraP2 interpolated the bands from 125 k-points that symmetry leaves distinct, and misses further points near the edges by about 1 meV.", "Each mass is that of one parabolic band with as many holes and the same conductivity or Seebeck coefficient.", "While one sign of carrier conducts, the coefficient depends on how the relaxation time changes with energy, and not on its length. The second set of values has scattering in proportion to the density of states, which in doped crystals missed measurements by more, nearly always falling short, and sometimes had the wrong sign.", "Doping only moves the Fermi level in the static crystal's bands, which is crude at 10²¹ per cm³. Phonon drag and polarons are left out, and whether the crystal can be so doped or so heated isn't calculated.", "The remaining notes are on the crystal's structure and ground state.", "Ho is calculated as trivalent, with its 4f electrons held in the core, so their moment and levels are left out. Its PAW file is pslibrary's, regenerated with an added f projector that was set by agreement with VASP.", "The gap in r²SCAN is usually too narrow, but the 4f levels that are left out, above all Pr's and Tb's, can really lie inside a wide gap, and make the real one narrower still."], "caution": "Some of these results are doubtful; see the notes after them.", "structure": {"cell": {"a": 8.439}, "sites": [["Ba", "8c", 0.25, 0.25, 0.25], ["Ho", "4a", 0, 0, 0], ["Nb", "4b", 0.5, 0.5, 0.5], ["O", "24e", 0.2635, 0, 0]], "relaxed_in": "r²SCAN", "starting_structure": "a calculated one from the Materials Project"}, "values": {"net_doping_per_cm3": [1e+18, 1e+19, 1e+20, 1e+21], "seebeck_coefficient_microvolt_per_K": {"300 K": [744, 546, 349, 162], "600 K": [816, 618, 420, 223], "900 K": [851, 653, 455, 257]}, "seebeck_coefficient_with_scattering_by_density_of_states_microvolt_per_K": {"300 K": [694, 496, 303, 140], "600 K": [793, 594, 397, 207], "900 K": [830, 632, 434, 237]}, "conductivity_over_relaxation_time_1e18_per_ohm_m_s": {"300 K": [0.014, 0.14, 1.4, 13], "600 K": [0.013, 0.13, 1.3, 13], "900 K": [0.012, 0.12, 1.2, 12]}, "fermi_level_below_the_valence_band_top_eV": {"300 K": [-0.16, -0.1, -0.04, 0.04], "600 K": [-0.37, -0.25, -0.13, 0.0], "900 K": [-0.6, -0.42, -0.24, -0.05]}, "conductivity_mass_in_electron_masses": {"300 K": [2.1, 2.1, 2.1, 2.1], "600 K": [2.2, 2.2, 2.2, 2.2], "900 K": [2.3, 2.3, 2.3, 2.4]}, "seebeck_mass_in_electron_masses": {"300 K": [7.0, 7.0, 7.0, 6.9], "600 K": [6.1, 6.1, 6.1, 5.8], "900 K": [5.3, 5.3, 5.3, 5.2]}, "highest_power_factor_over_relaxation_time_1e10_W_per_m_K2_s": {"300 K": 35, "600 K": 63, "900 K": 79}, "doping_at_that_power_factor_per_cm3": {"300 K": 1e+21, "600 K": 1e+21, "900 K": 1e+21}, "seebeck_coefficient_at_that_power_factor_microvolt_per_K": {"300 K": 162, "600 K": 223, "900 K": 257}, "gap_of_these_bands_eV": 4.49}, "ground_state": {"method": "r²SCAN", "program": "our DFT code", "energy_above_hull_meV_per_atom": 0, "magnetic_order_without_4f_moments": "none"}, "notes_on_the_results": {"notes": ["The bands are r²SCAN's, corrected by a fit to HSE06's own levels at 56 k-points. Near the edges the fit misses a point that is left out of it by about 2 meV, on average.", "The bands have a gap of 4.49 eV, against a gap of 3.53 eV in r²SCAN. The 4f electrons of Ho are held in the core. That leaves out their moments, which would scatter the carriers, and their levels, which may lie in the gap and trap them.", "Within 0.3 eV of their top, the valence bands have maxima at Γ (one valley, shared by 3 bands) and at Γ (one valley, shared by 3 bands, 0.27 eV lower).", "These bands leave out spin–orbit coupling, which our DFT code can't give with the PAW files that we made to hold 4f in the core. It would change the coefficient wherever it splits or moves a band's edge, and may well split the holes', which several bands share. In VASP's r²SCAN, the bands have a gap of 3.48 eV with it, and a gap of 3.52 eV without.", "The highest power factor is sought among the dopings of 10¹⁷ to 10²¹ per cm³ that give the coefficient the carriers' own sign, and leave the Fermi level within 0.5 eV of the gap. At 300, 600 and 900 K it is still rising at one of those limits."]}, "run_times": {"this_property": ["Our DFT code, r²SCAN single point with band energies, 5 runs (10 atoms, 4×4×4 k-mesh): from 8 s (bands at 4 k-points) to 25 s (bands at 69 k-points) on 4 vCPUs (Intel Xeon), summing to 81 s.", "Gaussian-process model of a hybrid's correction to the bands, 3 runs: 2 s each on 4 vCPUs (AMD EPYC), summing to 6 s.", "Our DFT code, HSE06 single point with band energies, 2 runs (10 atoms, 4×4×4 k-mesh, light settings): 1.7 min (bands at 28 k-points) and 1.9 min (bands at 20 k-points) on 16 vCPUs.", "BoltzTraP2, band interpolation and Boltzmann transport (10 atoms, 12 bands, 125 irreducible k-points): 9 s on 4 vCPUs (AMD EPYC).", "BoltzTraP2, band interpolation and search for valleys (10 atoms, 12 bands, 125 irreducible k-points): 4 s on 4 vCPUs (AMD EPYC).", "Together these used 64 vCPU-minutes."]}}